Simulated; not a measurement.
{"formula": "C24H24MnN6O8S2", "space_group": "P-1", "property": "orbital make-up of the electronic states", "method": {"name": "r²SCAN+rVV10, with Löwdin's projections of the states", "program": "our DFT code", "known_error": "In our tests on 61 crystals, our DFT code and VASP agreed within 0.05 eV on a centre and 1 point on a share nine times in ten, but another choice of orbitals often changes a share by 10 to 60% of itself, and typically moves a centre by 0.1 eV, or by 0.3 for an early metal's d and 0.7 for a metal's p."}, "notes": ["Our DFT code projects the states on free atoms' orbitals, made orthogonal by Löwdin's method, and our own script averages over energy, so counts and shares are approximate.", "A shell's centre is the mean energy of the middle 80% of its filled states, over all its element's atoms, and its marks are the means around their 10% and 90% points. Its count includes its share of the bonds, so a formally empty shell has one too.", "Energies are from the valence-band top, and states are counted down to −12 eV. A shell may have gaps between its marks, so its centre is a mean and needn't be a level. Weight in a distant band can pull a mark far out, and the centre too.", "The shares of the highest filled and the lowest empty state are means over any states that are degenerate with them. Those within 0.3 eV can differ, since a flatter band nearby can outweigh that state.", "The rest of the states lies in shells that aren't named, such as most elements' outer s, or in no orbital, as between the atoms. Most metals' empty p shells aren't projected on, so their neighbours' counts and shares take in part of that weight.", "The remaining notes are on the crystal's structure and ground state.", "Without a U, the gap in r²SCAN+rVV10 of a compound with moments on an open d shell can be several times too narrow.", "r²SCAN+rVV10 can choose the wrong magnetic order, or give one to a crystal that really has none."], "caution": "Some of these results are doubtful; see the notes after them.", "values": {"filled_shells": {"N 2p": {"electrons_per_atom": 3.4, "centre_eV": -5.57, "lower_mark_eV": -9.3, "upper_mark_eV": -0.9}, "H 1s": {"electrons_per_atom": 0.6, "centre_eV": -7.08, "lower_mark_eV": -10.6, "upper_mark_eV": -4.0}, "Mn 3d": {"electrons_per_atom": 5.2, "centre_eV": -2.06, "lower_mark_eV": -5.0, "upper_mark_eV": -0.4}, "C 2p": {"electrons_per_atom": 2.8, "centre_eV": -5.58, "lower_mark_eV": -10.2, "upper_mark_eV": -1.8}, "O 2p": {"electrons_per_atom": 4.9, "centre_eV": -5.11, "lower_mark_eV": -8.9, "upper_mark_eV": -2.8}, "S 3p": {"electrons_per_atom": 1.3, "centre_eV": -8.08, "lower_mark_eV": -9.7, "upper_mark_eV": -5.3}}, "shares_within_0.3_eV_of_the_valence_band_top_percent": {"Mn 3d": 42, "N 2p": 25, "C 2p": 22, "O 2p": 6, "the rest": 5}, "shares_within_0.3_eV_of_the_conduction_band_bottom_percent": {"N 2p": 48, "C 2p": 46, "O 2p": 1, "Mn 3d": 1, "the rest": 3}, "shares_of_the_highest_filled_state_percent": {"Mn 3d": 36, "C 2p": 27, "N 2p": 26, "O 2p": 6, "the rest": 5}, "shares_of_the_lowest_empty_state_percent": {"C 2p": 48, "N 2p": 46, "Mn 3d": 1, "O 2p": 1, "the rest": 3}, "other_spins_edge_below_the_valence_band_top_eV": 0.6, "other_spins_edge_above_the_conduction_band_bottom_eV": 0.03, "top_and_bottom_have_opposite_spins": true}, "structure": {"cell": {"a": 5.87, "b": 6.904, "c": 15.277, "alpha": 101.48, "beta": 99.14, "gamma": 96.32}, "sites": [["N", "2i", 0.1743, 0.7611, 0.5299], ["N", "2i", 0.2584, 0.2642, 0.0892], ["N", "2i", 0.3868, 0.7423, 0.5492], ["H", "2i", 0.0554, 0.3675, 0.2326], ["H", "2i", 0.1772, 0.3869, 0.0866], ["H", "2i", 0.1801, 0.8621, 0.694], ["H", "2i", 0.2557, 0.3242, 0.5499], ["H", "2i", 0.2151, 0.6729, 0.9675], ["H", "2i", 0.2173, 0.3561, 0.3918], ["H", "2i", 0.2766, 0.8561, 0.2475], ["H", "2i", 0.3912, 0.2704, 0.0539], ["H", "2i", 0.371, 0.7964, 0.0566], ["H", "2i", 0.411, 0.3481, 0.7141], ["H", "2i", 0.3458, 0.8593, 0.8532], ["H", "2i", 0.4317, 0.8686, 0.4103], ["Mn", "1a", 0, 0, 0], ["C", "2i", 0.0754, 0.2504, 0.7422], ["C", "2i", 0.0985, 0.765, 0.4384], ["C", "2i", 0.1406, 0.2882, 0.5952], ["C", "2i", 0.1619, 0.8134, 0.2918], ["C", "2i", 0.2275, 0.2998, 0.6863], ["C", "2i", 0.2228, 0.3181, 0.2491], ["C", "2i", 0.2486, 0.8202, 0.382], ["C", "2i", 0.3137, 0.3131, 0.3378], ["C", "2i", 0.3481, 0.2599, 0.1803], ["C", "2i", 0.3463, 0.8112, 0.7106], ["C", "2i", 0.4387, 0.8089, 0.7991], ["C", "2i", 0.468, 0.747, 0.6409], ["O", "2i", 0.08, 0.4442, 0.9068], ["O", "2i", 0.089, 0.0882, 0.8815], ["O", "2i", 0.277, 0.8115, 1], ["O", "2i", 0.4337, 0.3137, 0.8736], ["S", "2i", 0.1797, 0.2768, 0.859]], "relaxed_in": "r²SCAN+rVV10", "starting_structure": "a measured one from the Crystallography Open Database"}, "ground_state": {"method": "r²SCAN+rVV10", "program": "our DFT code", "energy_above_hull_meV_per_atom": 235, "magnetic_order": "ferromagnetic", "kind_of_order_is_decided_in_this_method": false}, "notes_on_the_results": {"notes": ["What a shell has below the lowest energy that is counted, as in the 2s bands of N, O and F, is left out, so its count can be short. That limit may run through a band here, so the marks and centres of H 1s and C 2p may depend on it.", "The remaining notes are on the crystal's structure and ground state.", "Its volume ends 5% smaller than in the measured structure from which it began. The calculation leaves out thermal and zero-point expansion.", "The magnetic order is undecided, since the lowest states are too close to rank with confidence.", "The gap depends on the order: in r²SCAN+rVV10 and on the same k-points, another state, with opposed spins and no net moment, has a gap that is 0.10 eV wider."]}, "run_times": {"this_property": ["Our DFT code, r²SCAN+rVV10 single point with density of states (65 atoms, 60 k-points, 360-point k-mesh for the density of states, spin-polarised): 6.8 min on 16 vCPUs (AMD EPYC)."]}}